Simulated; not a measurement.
{"what": "The passage of one Cr atom through monolayer 1T-PtS₂ with no defect.", "series": ["Metals through monolayer 1T-PtS₂ with no defect (the metal changes)", "Cr through openings in monolayer 1T-PtS₂ (the opening changes)", "Cr through sheets with no defect (the sheet changes)"], "method": "Plane-wave PAW DFT in our DFT code, with a smooth cutoff about 570 eV, Gaussian smearing of 0.01 eV, a dipole correction and a search for lower electronic states at each minimum and top. Structures, and every value that names no other method, are from r²SCAN+rVV10 on Γ alone, at its own lattice constant. The values of HSE06+rVV10, rev-vdW-DF2, RPBE are single points at those structures, and not their own minima or saddles. HSE06's rVV10 has our DFT code's own fitted damping. RPBE has no dispersion. Each value under energies includes the change that r²SCAN+rVV10 gave on a Γ-centred 3×3 k-mesh. The periodic cell is neutral, with one guest, and the sheet free-standing, with no substrate, metal film or field. Energies are static, with no zero-point or thermal terms, and with collinear spin and no spin–orbit coupling.", "search": "The learned potential PET-MAD-S 1.6 proposed the structures: it dropped the atom on up to ten spots of each face (or of one, where they're alike) and put it at 16 random places in the sheet, all within 2.4 Å of the cell's middle, and relaxed 7 ways through, of which 1 had its minima relaxed in DFT. The minima and tops given here were then relaxed in r²SCAN+rVV10, with every atom free and the cell fixed, the tops by a climbing elastic band. The atom was also dropped on any of the usual sites that those lacked in r²SCAN+rVV10 itself. The path is the lowest over all those hops, which may be joined through copies by symmetry. Hops that looked far lower than the highest weren't climbed. No search was made for a path on which one of the sheet's atoms goes on in the guest's place, so a lower route may exist.", "lab_check": "The barriers are unchecked, as we found no measured one for a metal's passage through a known opening. Against related measurements, mostly on supported sheets or bulk crystals, r²SCAN+rVV10 missed two of our marks. Taking a top under the free atom's energy plus 0.3 eV as passable, it gave 4 of 5 reported outcomes (3 of them inferred with DFT's help), but not the only one that was blocked, Au at bilayer silica. For K on graphene it gave a binding 46% (0.46 eV) stronger, and a height just over 7% lower, than those on graphite, against marks of 25% and 7%. It met our marks on 6 bond lengths in graphene's holes (1.2% off on average; 4 are EXAFS fits of N-doped carbon powders) and on adatoms' sites and magnetism (5 of 6 right, but not Co's site).", "known_errors": "The search can miss a lower path or minimum. A second one, with other random starts and twice the effort, moved 5 of 58 random cases' barriers by over 0.1 eV: one down by 0.4 eV (53%), and four up by 8 to 14%. Another learned potential led DFT to a barrier over 0.1 eV lower in 2 of 27 (by 4 to 5%), and to such a deeper minimum in 1 of 28 (by 7% of its binding). Cells about twice as large moved 10 barriers by 0.05 eV on average (1.5% of their mean, but 45% of the smallest), and their binding energies by up to 7%, though the cases that depend most on the k-mesh weren't among them. In 4 cases VASP, on the same structures, differed by up to 0.02 eV in the barrier (at most 8%) and up to 0.13 eV in the binding energy (29% of that one).", "definitions": "A minimum counts if the guest has pulled none of the sheet's atoms from its place, or else only where no other was found. A landing is the lowest such one that an atom dropped from that side relaxed into, which can lie within the sheet, or at which the proposed paths stopped at over 1.8 Å from the middle on that side, if the way from there has the same top. A barrier is the path's top over that landing, so it leaves out the energy to get away again afterwards. The binding energy is the free atom's and the empty sheet's, less that of the deepest minimum that counts, which needn't lie on the path. A height is over the sheet's middle plane, as that lies about the atom. The solid metal is antiferromagnetic bcc Cr.", "empty_sheet": {"cell": "Pt16S32", "unstrained_lattice_constant_A": 3.524, "faces_are_alike": true, "widest_straight_channel_radius_to_the_nuclei_A": 1.16, "cell_moment_muB": {"r²SCAN+rVV10": 0.0, "HSE06+rVV10": 0.0, "rev-vdW-DF2": 0.0, "RPBE": 0.0}, "highest_filled_and_lowest_empty_level_from_the_upper_vacuum_eV": {"r²SCAN+rVV10": [-6.82, -4.58], "HSE06+rVV10": [-7.11, -4.36]}}, "free_atom_moment_muB": {"r²SCAN+rVV10": 6.0, "HSE06+rVV10": 6.0, "rev-vdW-DF2": 6.0, "RPBE": 6.0}, "outcome": "A trap lies on the path, out of which the atom has to climb about 2.2 eV in r²SCAN+rVV10, more than the barrier from above. In r²SCAN+rVV10 the cell's moment is 6 μB at the upper landing and 2 at the top, so the barrier assumes that the spin changes freely on the way. In its deepest minimum the guest has taken the site of one Pt, which it has pushed 1.8 Å away. That minimum still counts, as that atom keeps at least half of its bonds.", "energies": {"barrier_from_above_eV": {"r²SCAN+rVV10": 1.58, "HSE06+rVV10": 2.09, "rev-vdW-DF2": 1.05, "RPBE": 1.36}, "binding_energy_eV": {"r²SCAN+rVV10": 2.74, "HSE06+rVV10": 2.08, "rev-vdW-DF2": 3.02, "RPBE": 2.49}, "top_over_the_free_atom_eV": {"r²SCAN+rVV10": -0.33, "HSE06+rVV10": 0.42, "rev-vdW-DF2": -0.83, "RPBE": 0.02}, "top_over_the_deepest_minimum_eV": {"r²SCAN+rVV10": 2.41, "HSE06+rVV10": 2.5, "rev-vdW-DF2": 2.19, "RPBE": 2.51}, "deepest_minimum_over_the_solid_metal_eV": {"r²SCAN+rVV10": 1.01}, "top_over_the_solid_metal_eV": {"r²SCAN+rVV10": 3.41}}, "agreement": {"barrier_from_above": "The 4 functionals span 1.04 eV (66% of r²SCAN+rVV10's value), and agree on the sign.", "binding_energy": "The 4 functionals span 0.94 eV (34% of r²SCAN+rVV10's value), and agree on the sign.", "top_over_the_free_atom": "The 4 functionals span 1.25 eV (379% of r²SCAN+rVV10's value), and differ in sign."}, "landing_from_above": {"height_A": 2.57, "nearest_neighbours_A": {"S": [2.4, 2.4, 2.4]}, "guest_hirshfeld_moment_muB": 4.33, "guest_bader_charge_e": 0.92, "largest_move_of_a_sheet_atom_A": 0.11, "cell_moment_muB": {"r²SCAN+rVV10": 6.0, "HSE06+rVV10": 6.0, "rev-vdW-DF2": 6.0, "RPBE": 6.0}, "highest_filled_and_lowest_empty_level_from_the_upper_vacuum_eV": {"r²SCAN+rVV10": [-4.92, -4.29], "HSE06+rVV10": [-5.06, -4.05]}}, "deepest_minimum": {"height_A": 0.52, "nearest_neighbours_A": {"S": [2.26, 2.3, 2.36, 2.48], "Pt": [2.43]}, "guest_hirshfeld_moment_muB": 2.68, "guest_bader_charge_e": 1.36, "sheet_bonds_opened": ["Pt–S from 2.39 to 4.28 Å", "Pt–S from 2.39 to 3.42 Å", "Pt–S from 2.39 to 3.81 Å"], "largest_move_of_a_sheet_atom_A": 1.83, "cell_moment_muB": {"r²SCAN+rVV10": 2.0, "HSE06+rVV10": 2.0, "rev-vdW-DF2": 2.0, "RPBE": 2.0}, "highest_filled_and_lowest_empty_level_from_the_upper_vacuum_eV": {"r²SCAN+rVV10": [-6.03, -5.39], "HSE06+rVV10": [-6.38, -5.17]}}, "top_of_the_path": {"height_A": 0.0, "nearest_neighbours_A": {"S": [2.19, 2.19, 2.48, 2.48], "Pt": [2.19, 2.66]}, "guest_hirshfeld_moment_muB": 2.16, "guest_bader_charge_e": 1.29, "sheet_bonds_opened": ["Pt–S from 2.39 to 3.81 Å", "Pt–S from 2.39 to 3.81 Å"], "sheet_bonds_made": ["Pt–Pt from 3.52 to 2.56 Å"], "largest_move_of_a_sheet_atom_A": 1.21, "cell_moment_muB": {"r²SCAN+rVV10": 2.0, "HSE06+rVV10": 2.0, "rev-vdW-DF2": 2.0, "RPBE": 2.0}, "highest_filled_and_lowest_empty_level_from_the_upper_vacuum_eV": {"r²SCAN+rVV10": [-5.65, -4.99], "HSE06+rVV10": [-6.0, -4.8]}, "energy_of_bending_the_sheet_alone_eV": 5.93}, "path": {"about": "From above to below, in r²SCAN+rVV10, without the finer mesh. Energies count from the landing from above, and the images' include the smearing's entropy.", "steps": [{"minimum_eV": 0.0, "height_A": 2.57, "nearest_neighbours_A": {"S": [2.4, 2.4, 2.4]}}, {"hop": "climbed", "top_eV": 0.39, "images_height_A": [2.57, 2.34, 2.2, 1.94, 1.67, 0.93, 0.52], "images_eV": [0.0, 0.39, 0.04, 0.14, -0.01, 0.21, -0.77], "images_cell_moment_muB": [6.0, 4.0, 4.0, 4.0, 4.0, 4.0, 2.0], "its_dips_relaxed": [{"minimum_eV": -0.07, "height_A": 2.27, "nearest_neighbours_A": {"S": [2.26, 2.5, 2.51], "Pt": [2.52]}}, {"minimum_eV": -0.52, "height_A": 0.86, "nearest_neighbours_A": {"S": [2.27, 2.27, 2.3], "Pt": [2.44]}}]}, {"minimum_eV": -0.77, "height_A": 0.52, "nearest_neighbours_A": {"S": [2.26, 2.3, 2.36, 2.48], "Pt": [2.43]}}, {"hop": "climbed", "top_eV": 1.48, "images_height_A": [0.52, 0.35, 0.49, 0.3, 0.0, -0.25, -0.48, -0.35, -0.52], "images_eV": [-0.77, -0.26, -0.18, 0.73, 1.48, 0.98, -0.1, -0.26, -0.77], "images_cell_moment_muB": [2.0, 2.0, 2.0, 2.0, 2.0, 2.0, 2.0, 2.0, 2.0]}, {"minimum_eV": -0.77, "height_A": -0.52, "nearest_neighbours_A": {"S": [2.26, 2.3, 2.36, 2.48], "Pt": [2.43]}}, {"hop": "a copy of another by symmetry", "top_eV": 0.39, "images_height_A": [-0.52, -0.93, -1.67, -1.94, -2.2, -2.34, -2.57], "images_eV": [-0.77, 0.21, -0.01, 0.14, 0.04, 0.39, 0.0], "images_cell_moment_muB": [2.0, 4.0, 4.0, 4.0, 4.0, 4.0, 6.0], "its_dips_relaxed": [{"minimum_eV": -0.07, "height_A": -2.27, "nearest_neighbours_A": {"S": [2.26, 2.5, 2.51], "Pt": [2.52]}}, {"minimum_eV": -0.52, "height_A": -0.86, "nearest_neighbours_A": {"S": [2.27, 2.27, 2.3], "Pt": [2.44]}}]}, {"minimum_eV": 0.0, "height_A": -2.57, "nearest_neighbours_A": {"S": [2.4, 2.4, 2.4]}}]}, "structures": {"about": "Cartesian positions in Å, from r²SCAN+rVV10, of the guest and of 24 of the sheet's atoms about its way.", "cell": [[14.094, 0.0, 0.0], [-7.047, 12.206, 0.0], [0.0, 0.0, 16.0]], "empty": ["Pt -0.88 1.53 0.00", "S 0.88 0.51 1.25", "S -0.88 -0.51 -1.25", "S -0.88 3.56 1.25", "S -2.64 2.54 -1.25", "Pt 2.64 -4.58 0.00", "Pt 0.88 -1.53 0.00", "S 2.64 -2.54 1.25", "S 0.88 -3.56 -1.25", "Pt 2.64 1.53 0.00", "S 4.40 0.51 1.25", "S 2.64 -0.51 -1.25", "Pt 0.88 4.58 0.00", "S 2.64 3.56 1.25", "S 0.88 2.54 -1.25", "Pt 4.40 -1.53 0.00", "S -4.40 -2.54 1.25", "Pt -4.40 1.53 0.00", "S -2.64 0.51 1.25", "S -4.40 -0.51 -1.25", "Pt -0.88 -4.58 0.00", "Pt -2.64 -1.53 0.00", "S -0.88 -2.54 1.25", "S -2.64 -3.56 -1.25"], "landing_from_above": ["Cr -0.88 -0.51 2.64", "Pt -0.88 1.53 0.05", "S 0.87 0.50 1.35", "S -0.88 -0.51 -1.19", "S -0.88 3.58 1.27", "S -2.62 2.53 -1.23", "Pt 2.64 -4.58 0.00", "Pt 0.89 -1.53 0.05", "S 2.66 -2.55 1.27", "S 0.88 -3.53 -1.23", "Pt 2.66 1.53 -0.02", "S 4.42 0.52 1.22", "S 2.62 -0.52 -1.23", "Pt 0.88 4.58 0.00", "S 2.66 3.56 1.22", "S 0.85 2.53 -1.23", "Pt 4.41 -1.53 0.00", "S -4.42 -2.55 1.27", "Pt -4.42 1.53 -0.02", "S -2.63 0.50 1.35", "S -4.38 -0.52 -1.23", "Pt -0.88 -4.59 -0.02", "Pt -2.65 -1.53 0.05", "S -0.88 -2.53 1.35", "S -2.64 -3.53 -1.23"], "deepest_minimum": ["Cr 0.78 -1.21 0.54", "Pt -0.84 1.53 0.14", "S 0.90 0.77 1.63", "S -0.81 -0.52 -1.23", "S -0.92 3.60 1.34", "S -2.59 2.51 -1.17", "Pt 2.58 -4.57 -0.07", "Pt 1.19 -1.82 -1.78", "S 2.61 -2.53 1.25", "S 0.78 -4.01 -1.61", "Pt 2.63 1.56 0.11", "S 4.41 0.50 1.29", "S 2.85 -0.26 -1.46", "Pt 0.86 4.61 0.10", "S 2.62 3.59 1.38", "S 0.87 2.57 -1.12", "Pt 4.36 -1.49 -0.02", "S -4.40 -2.52 1.29", "Pt -4.39 1.51 0.05", "S -2.63 0.48 1.32", "S -4.37 -0.52 -1.20", "Pt -0.90 -4.60 -0.02", "Pt -2.60 -1.55 0.05", "S -0.88 -2.60 1.33", "S -2.66 -3.56 -1.22"], "top_of_the_path": ["Cr 0.39 -0.67 0.00", "Pt -0.94 1.63 0.00", "S 0.78 0.85 1.53", "S -1.13 -0.25 -1.53", "S -0.90 3.61 1.30", "S -2.68 2.59 -1.30", "Pt 2.76 -4.79 0.00", "Pt 1.49 -2.57 0.00", "S 3.01 -2.77 1.61", "S 0.89 -3.99 -1.60", "Pt 2.61 1.63 0.16", "S 4.40 0.54 1.34", "S 2.58 -0.38 -1.13", "Pt 0.89 4.64 0.07", "S 2.65 3.69 1.37", "S 0.89 2.63 -1.17", "Pt 4.41 -1.51 0.11", "S -4.38 -2.47 1.17", "Pt -4.46 1.55 -0.07", "S -2.72 0.54 1.17", "S -4.52 -0.44 -1.37", "Pt -0.90 -4.57 -0.11", "Pt -2.72 -1.45 -0.16", "S -0.96 -2.42 1.13", "S -2.67 -3.54 -1.34"]}, "run_times": ["relaxation with r²SCAN+rVV10 in our DFT code (3 atoms): 8 s on 8 vCPUs (AMD EPYC).", "starting structures, relaxed by the learned potential PET-MAD-S 1.6 (48 atoms): 29 s on 4 vCPUs (AMD EPYC).", "r²SCAN+rVV10 relaxations in our DFT code, with searches for lower electronic states, 12 runs (48 to 49 atoms): 41 to 538 s each on 16 vCPUs (AMD EPYC).", "a search for resting places and paths, by the learned potential PET-MAD-S 1.6 (49 atoms): 347 s on 8 vCPUs (Intel Xeon).", "r²SCAN+rVV10 climbing elastic band in our DFT code, with a search for lower electronic states at its top, 2 runs (49 atoms): 799 to 1,420 s each on 16 vCPUs (AMD EPYC).", "single points in our DFT code, with searches for lower electronic states, by r²SCAN+rVV10, rev-vdW-DF2, RPBE, 5 runs (1 to 49 atoms): 74 to 309 s each on 16 vCPUs (AMD EPYC, Intel Xeon).", "HSE06+rVV10 single point in our DFT code, started from r²SCAN+rVV10's, with searches for lower electronic states, 4 runs (1 to 49 atoms): 19 to 24 s each on one H200.", "single points in our DFT code, with searches for lower electronic states, by r²SCAN+rVV10 (48 atoms): 278 s on 16 vCPUs (AMD EPYC).", "HSE06+rVV10 single point in our DFT code, started from r²SCAN+rVV10's, with searches for lower electronic states (48 atoms): 26 s on one H100.", "r²SCAN+rVV10 relaxation of the solid metal in our DFT code (2 atoms): 27 s on 8 vCPUs (AMD EPYC)."]}